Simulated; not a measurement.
{"formula": "Cu2CdGeTe4", "space_group": "I-42m", "property": "Seebeck coefficient against doping and temperature", "of": {"carriers": "electrons"}, "method": {"name": "Boltzmann equation at a constant relaxation time, on r²SCAN's bands with spin–orbit coupling and without rVV10", "program": "The DFT code and BoltzTraP2 26.3.1", "known_error": "In our tests on six undoped semimetals at 300 K, it had the wrong sign in four, and missed the measured coefficients by 9 to 177 μV/K. In our tests on 18 doped crystals with gaps under 1 eV in r²SCAN, it missed 76 measured coefficients by 24 μV/K in the median, and nine in ten by under 100."}, "notes": ["BoltzTraP2 interpolated the bands from 146 k-points that symmetry leaves distinct, and misses further points near the edges by about 3 meV.", "The undoped values hang on the gap, and the coefficient above all on the assumption that electrons and holes have the same relaxation time.", "Each mass is that of one parabolic band with as many electrons and the same conductivity or Seebeck coefficient. Those are of the electrons alone, and count the undoped crystal's own among them.", "The values without an axis are for grains of all orientations side by side.", "While one sign of carrier conducts, the coefficient depends on how the relaxation time changes with energy, and not on its length. The second set of values has scattering in proportion to the density of states, which in doped crystals missed measurements by more, nearly always falling short, and sometimes had the wrong sign.", "Doping only moves the Fermi level in the static crystal's bands, which is crude at 10²¹ per cm³. Phonon drag and polarons are left out, and whether the crystal can be so doped or so heated isn't calculated.", "The remaining notes are on the crystal's structure and ground state.", "r²SCAN+rVV10 puts Cu's and Ag's filled d levels too high, so such a compound's gap is typically 0.6 to 1.1 eV too narrow, and can close.", "With spin–orbit coupling a gap in r²SCAN+rVV10 is usually too narrow, so it needn't be nearer the real one than the gap without."], "caution": "Some of these results are doubtful; see the notes after them.", "structure": {"cell": {"a": 6.151, "c": 11.918}, "sites": [["Cu", "4d", 0, 0.5, 0.25], ["Cd", "2a", 0, 0, 0], ["Ge", "2b", 0, 0, 0.5], ["Te", "8i", 0.2359, 0.2359, 0.3622]], "relaxed_in": "r²SCAN+rVV10", "starting_structure": "a calculated one from the Materials Project"}, "values": {"net_doping_per_cm3": [1e+18, 1e+19, 1e+20, 1e+21], "seebeck_coefficient_microvolt_per_K": {"300 K": [-64, -128, -57, -16], "600 K": [-46, -80, -104, -39], "900 K": [-29, -45, -116, -57]}, "seebeck_coefficient_with_scattering_by_density_of_states_microvolt_per_K": {"300 K": [-94, -93, -16, 35], "600 K": [-74, -79, -39, 50], "900 K": [-58, -60, -50, 48]}, "seebeck_coefficient_by_axis_microvolt_per_K": {"a": {"300 K": [-77, -132, -58, -23], "600 K": [-60, -91, -108, -46], "900 K": [-44, -61, -124, -64]}, "c": {"300 K": [-37, -117, -55, 16], "600 K": [-16, -53, -96, -8], "900 K": [7, -10, -92, -30]}}, "conductivity_over_relaxation_time_1e18_per_ohm_m_s": {"300 K": [0.92, 1.5, 9.6, 36], "600 K": [2.8, 3.0, 8.9, 35], "900 K": [5.3, 5.4, 8.7, 33]}, "conductivity_over_relaxation_time_by_axis_1e18_per_ohm_m_s": {"a": {"300 K": [0.94, 1.5, 10, 45], "600 K": [2.9, 3.2, 9.6, 43], "900 K": [5.5, 5.6, 9.4, 39]}, "c": {"300 K": [0.88, 1.3, 8.2, 19], "600 K": [2.7, 2.8, 7.5, 20], "900 K": [4.9, 5.0, 7.2, 20]}}, "undoped_seebeck_coefficient_microvolt_per_K": {"300 K": -48, "600 K": -42, "900 K": -27}, "undoped_seebeck_coefficient_with_scattering_by_density_of_states_microvolt_per_K": {"300 K": -89, "600 K": -73, "900 K": -57}, "undoped_seebeck_coefficient_by_axis_microvolt_per_K": {"a": {"300 K": -62, "600 K": -56, "900 K": -42}, "c": {"300 K": -19, "600 K": -11, "900 K": 9}}, "undoped_conductivity_over_relaxation_time_1e18_per_ohm_m_s": {"300 K": 0.9, "600 K": 2.8, "900 K": 5.3}, "undoped_conductivity_over_relaxation_time_by_axis_1e18_per_ohm_m_s": {"a": {"300 K": 0.91, "600 K": 2.9, "900 K": 5.5}, "c": {"300 K": 0.87, "600 K": 2.7, "900 K": 4.9}}, "undoped_carriers_of_each_sign_per_cm3": {"300 K": 4.8e+18, "600 K": 1.7e+19, "900 K": 3.9e+19}, "fermi_level_above_the_conduction_band_bottom_eV": {"300 K": [0.01, 0.04, 0.19, 0.5], "600 K": [0.02, 0.04, 0.17, 0.48], "900 K": [0.03, 0.04, 0.14, 0.45]}, "conductivity_mass_in_electron_masses": {"300 K": [0.23, 0.24, 0.29, 0.78], "600 K": [0.27, 0.27, 0.32, 0.8], "900 K": [0.34, 0.34, 0.38, 0.86]}, "seebeck_mass_in_electron_masses": {"300 K": [0.35, 0.35, 0.42, 0.55], "600 K": [0.39, 0.39, 0.43, 0.65], "900 K": [0.44, 0.44, 0.47, 0.65]}, "highest_power_factor_over_relaxation_time_1e10_W_per_m_K2_s": {"300 K": 3.6, "600 K": 9.8, "900 K": 15}, "doping_at_that_power_factor_per_cm3": {"300 K": 3e+19, "600 K": 1e+20, "900 K": 3e+20}, "seebeck_coefficient_at_that_power_factor_microvolt_per_K": {"300 K": -98, "600 K": -99, "900 K": -100}, "with_a_coefficient_of_at_least_100_microvolt_per_K": {"highest_power_factor_over_relaxation_time_1e10_W_per_m_K2_s": {"300 K": 3.6, "600 K": 9.8}, "doping_at_that_power_factor_per_cm3": {"300 K": 3e+19, "600 K": 1e+20}, "seebeck_coefficient_at_that_power_factor_microvolt_per_K": {"300 K": -102, "600 K": -100}}, "gap_of_these_bands_eV": 0.01}, "ground_state": {"method": "r²SCAN+rVV10", "program": "dft", "energy_above_hull_meV_per_atom": 13, "magnetic_order": "none"}, "notes_on_the_results": {"notes": ["The undoped crystal's own electrons and holes change the coefficient by 10 μV/K or more up to 10¹⁹ per cm³ at 300 K, up to 10¹⁹ at 600 K and up to 10²⁰ at 900 K, and the second set's often at heavier doping and lower temperature too. Those values hang on the gap, and on giving electrons and holes the same relaxation time. r²SCAN usually makes a gap too narrow. HSE06 gives these bands a gap of 0.48 eV.", "The bands have next to no gap or overlap, against a gap of 0.17 eV without spin–orbit coupling. A narrow gap or an overlap can change much with the method, and these results with it.", "Within 0.3 eV of their bottom, the conduction bands have minima at the zone-boundary point k = (0.5, 0.5, 0) (2 valleys) and at Γ (one valley, 0.03 eV higher). Here k is in the reciprocal axes of the conventional cell. Valleys with a barrier of under 15 meV between them count as one.", "The highest power factor is sought among the dopings of 10¹⁷ to 10²¹ per cm³ that give the coefficient the carriers' own sign, and leave the Fermi level within 0.5 eV of the gap. At 300 and 600 K its coefficient is under 100 μV/K in size, so the carriers' own conduction of heat would leave a poor thermoelectric."]}, "run_times": {"this_property": ["r²SCAN single point, 2 runs (8 atoms): 8 s (75 k-points) and 17 s (200 k-points) on 4 vCPUs (AMD EPYC).", "r²SCAN single point with band energies, 4 runs (8 atoms, 5×5×5 k-mesh): from 9 s (bands at 7 k-points) to 25 s (bands at 70 k-points) on 4 vCPUs (AMD EPYC), summing to 57 s.", "r²SCAN+SOC single point with band energies, 4 runs (8 atoms, 75 k-points): from 24 s (bands at 13 k-points) to 52 s (bands at 77 k-points) on 16 vCPUs (AMD EPYC), summing to 2.5 min.", "BoltzTraP2, band interpolation and Boltzmann transport (8 atoms, 8 bands, 146 irreducible k-points): 10 s on 4 vCPUs (AMD EPYC).", "BoltzTraP2, band interpolation and search for valleys (8 atoms, 8 bands, 146 irreducible k-points): 6 s on 4 vCPUs (AMD EPYC).", "Together these used 46 vCPU-minutes."]}}